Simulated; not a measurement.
{"formula": "Na6AgCl8", "space_group": "Fm-3m", "property": "electric field gradients and quadrupole couplings", "method": {"name": "r²SCAN", "program": "dft", "known_error": "In our tests on 74 crystals, none a known magnet or with a U, 83 quadrupole couplings lay typically 10% from the measured ones, but small ones can be far off, and in four salts with nearly degenerate d orbitals Fe's Mössbauer splittings were mostly 1.6 to 3 times too large."}, "notes": ["The gradients are for atoms at rest. Vzz is the tensor's principal value of largest size. A coupling is the size of eQVzz/h, for the isotope's tabulated quadrupole moment Q (Stone, IAEA, INDC(NDS)-0833, 2021). A site's number counts its element's sites in the structure's order.", "The gradients are those of the magnetic state, whose order, uneven filling of the orbitals or slight distortion can give a site a gradient or an asymmetry that the structure's symmetry forbids. Where it makes a site's atoms differ, the largest is given. An NQR line leaves out the hyperfine field of that order, which would split it.", "The remaining notes are on the crystal's structure and ground state.", "Without a U, r²SCAN can turn an insulating oxide or halide with moments into a metal.", "r²SCAN can give a metal moments that are too large, or that the real one lacks, and can choose the wrong order."], "caution": "Some of these results are doubtful; see the notes after them.", "structure": {"cell": {"a": 11.166}, "sites": [["Na", "24d", 0, 0.25, 0.25], ["Ag", "4a", 0, 0, 0], ["Cl", "8c", 0.25, 0.25, 0.25], ["Cl", "24e", 0.2356, 0, 0]], "relaxed_in": "r²SCAN", "starting_structure": "a calculated one, made by putting other elements into a structure from the Materials Project or the Crystallography Open Database and relaxing it with the learned potential PET-OMat"}, "values": {"sites": {"Na": {"Vzz_1e21_V_per_m2": 0.17, "asymmetry": 0.44, "isotope": "23Na", "quadrupole_coupling_size_MHz": 0.42, "highest_NQR_line_MHz": 0.216}, "Ag": {"Vzz_1e21_V_per_m2": 0.0}, "Cl1": {"Vzz_1e21_V_per_m2": 0.0}, "Cl2": {"Vzz_1e21_V_per_m2": 7.9, "asymmetry": 0.0, "Vzz_axis": "along ⟨100⟩ (towards a neighbouring Ag)", "isotope": "35Cl", "quadrupole_coupling_size_MHz": 15.6, "highest_NQR_line_MHz": 7.8}}}, "ground_state": {"method": "r²SCAN", "program": "dft", "energy_above_hull_meV_per_atom": 16, "magnetic_order": "ferromagnetic"}, "notes_on_the_results": {"notes": ["By Löwdin's projections, Cl2's p orbital along the axis of Vzz holds 1.80 electrons, and the two across it 1.93 each on average. These counts move charge from anions to cations, so they compare only between sites with like neighbours, and to about 0.03 electron. In our tests an imbalance of under 0.2 electron followed the gradient poorly.", "At Na, a coarser mesh of k-points may change the gradient by up to a quarter, or by 0.04 × 10²¹ V/m² where it is small.", "The remaining notes are on the crystal's structure and ground state.", "The Ag ions lie on a symmetry axis and, by a rough count from the net moment, may have their d level partly filled. Uniform strains that split it led to no clearly lower state, but no run started from a Jahn–Teller distortion that alternates from ion to ion. So r²SCAN could have missed a gap that needs such a distortion, or an order of the orbitals or charges.", "The ground state's Fermi level lies about 0.1 eV below a gap of about 4.4 eV, with 1 hole between them for every 15 atoms."]}, "run_times": {"this_property": ["r²SCAN single point with electric field gradients, 2 runs (15 atoms, spin-polarised): 16 s (7×7×7 k-mesh) and 39 s (8×8×8 k-mesh) on 16 vCPUs (Intel Xeon).", "r²SCAN single point (15 atoms, 8×8×8 k-mesh, spin-polarised): 33 s on 16 vCPUs (Intel Xeon).", "Together these used 23 vCPU-minutes."]}}